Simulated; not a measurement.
{"formula": "La2MnNi3Sb4", "space_group": "P-4m2", "property": "relaxed structure and formation energy", "method": {"name": "r²SCAN", "program": "dft", "known_error": "On magnetic metals in our tests, it missed measured formation enthalpies by 0.08 eV per atom and volumes by 2% on average. Its competing phases and elements may have used any of our builds. Put on one zero, their energies agreed within 0.13 meV per atom in nine of ten, but about one magnetic run in fifty ended in another state."}, "notes": ["A learned potential took the relaxation's first steps, and DFT finished it. No distortion of lower symmetry was looked for, except any that an order of spins or orbitals brings, so the crystal may be unstable against one.", "The values with spin–orbit coupling rest on a further run, with no atom moved and the spins started along c. All the others leave it out.", "The hull is built from a list of measured and predicted phases of these elements, in the same method. Most of those were relaxed by a learned potential and then loosely by DFT, which in a few left the potential's cell as it was.", "In our tests the cohesive energies of 22 transition metals missed by 0.4 eV per atom on average, and a compound carries its elements' errors in proportion.", "The states at the Fermi level are averaged over about 0.1 eV.", "A label such as Ni1 counts that element's sites, in the structure's order.", "Our list of phases has no other structure of this formula, so none was compared.", "r²SCAN can give a metal moments that are too large, or that the real one lacks, and can choose the wrong order."], "values": {"formation_energy_eV_per_atom": -0.711, "energy_above_hull_meV_per_atom": 80, "cohesive_energy_eV_per_atom": 4.23, "band_gap_eV": 0.0, "states_at_fermi_level_per_eV_per_atom": 0.35, "unenhanced_sommerfeld_coefficient_mJ_per_K2_per_mol_of_atoms": 0.83, "density_g_per_cm3": 7.86, "volume_Å3_per_atom": 21.05, "magnetic_order": "antiferromagnetic", "kind_of_order_is_decided_in_this_method": true, "net_moment_μB_per_formula_unit": 0.0, "formation_energy_with_spin_orbit_eV_per_atom": -0.709, "band_gap_with_spin_orbit_eV": 0.0, "states_at_fermi_level_with_spin_orbit_per_eV_per_atom": 0.35, "dimensions_of_bonding": 3, "is_polar": false, "nearest_neighbours_Å": {"Ni–Sb": 2.55, "Mn–Sb": 2.67, "La–Sb": 3.4}, "neighbours": {"La": "8 Sb (4 at 3.40 and 4 at 3.41 Å), 2 Mn at 3.45 Å and 6 Ni (2 at 3.45 and 4 at 3.47 Å) [1 more Sb at 4.02 Å]", "Mn": "4 Sb at 2.67 Å, 4 Ni at 3.19 Å and 4 La at 3.45 Å", "Ni1": "4 Sb at 2.67 Å, 4 Mn at 3.19 Å and 4 La at 3.45 Å", "Ni2": "5 Sb at 2.55 Å and 4 La at 3.47 Å", "Sb1 and Sb2": "4 Ni at 2.55 Å, 4 Sb at 3.19 Å and 4 La at 3.41 Å", "Sb3": "3 Ni (1 at 2.55 and 2 at 2.67 Å), 2 Mn at 2.67 Å and 4 La at 3.40 Å [1 more La at 4.02 Å]"}, "shortest_distances_of_other_pairs_Å": {"Ni–Ni": 3.98}, "lowest_mixture_of_other_formulas": [{"formula": "LaNi2Sb2", "space_group": "P4/nmm", "share_of_atoms": 0.5, "formation_energy_eV_per_atom": -0.742, "structure_is_by_analogy": true}, {"formula": "MnNiSb", "space_group": "F-43m", "share_of_atoms": 0.3, "formation_energy_eV_per_atom": -0.38, "structure_is_from": "the Materials Project"}, {"formula": "LaSb", "space_group": "Fm-3m", "share_of_atoms": 0.2, "formation_energy_eV_per_atom": -1.534, "structure_is_from": "the Materials Project"}], "energy_above_that_mixture_meV_per_atom": 80}, "structure": {"cell": {"a": 4.517, "c": 10.313}, "sites": [["La", "2g", 0, 0.5, 0.2523], ["Mn", "1a", 0, 0, 0], ["Ni", "1b", 0.5, 0.5, 0], ["Ni", "2g", 0, 0.5, 0.6152], ["Sb", "1c", 0.5, 0.5, 0.5], ["Sb", "1d", 0, 0, 0.5], ["Sb", "2g", 0, 0.5, 0.862]], "relaxed_in": "r²SCAN", "before_relaxation": {"source": "a calculated one from the Alexandria database", "space_group": "P-4m2", "cell": {"a": 4.537, "c": 10.273}, "sites": [["La", "2g", 0, 0.5, 0.2506], ["Mn", "1a", 0, 0, 0], ["Ni", "1b", 0.5, 0.5, 0], ["Ni", "2g", 0, 0.5, 0.6178], ["Sb", "1c", 0.5, 0.5, 0.5], ["Sb", "1d", 0, 0, 0.5], ["Sb", "2g", 0, 0.5, 0.8652]]}}, "notes_on_the_results": {"notes": ["The formation energy is relative to double hcp La, antiferromagnetic δ-Mn (lower in r²SCAN than its usual form), ferromagnetic fcc Ni and rhombohedral Sb."]}, "run_times": {"relaxation_and_ground_state": ["The learned potential PET-OMat, first guess at the structure, which DFT may not use (10 atoms): 7 s on 4 vCPUs (Intel Xeon).", "r²SCAN single point, 6 runs (spin-polarised): from 19 s (10 atoms, 75 k-points) to 56 s (20 atoms, 72 k-points, light settings) on 4 vCPUs (AMD EPYC), summing to 3.4 min.", "r²SCAN single point, 7 runs (spin-polarised): from 24 s (20 atoms, 72 k-points, light settings) to 2.0 min (40 atoms, 128 k-points) on 16 vCPUs (AMD EPYC), summing to 5.5 min.", "r²SCAN relaxation, 3 runs (spin-polarised): from 22 s (10 atoms, 196 k-points, 5 steps) to 96 s (40 atoms, 49 k-points, 5 steps) on 16 vCPUs (AMD EPYC), summing to 2.6 min.", "r²SCAN single point with band energies (20 atoms, 256 k-points, bands at 60 k-points, spin-polarised): 80 s on 16 vCPUs (AMD EPYC).", "r²SCAN single point with density of states (20 atoms, 75 k-points, 600-point k-mesh for the density of states, spin-polarised): 43 s on 16 vCPUs (AMD EPYC).", "r²SCAN+SOC single point with density of states (20 atoms, 75 k-points, 600-point k-mesh for the density of states): 90 s on 16 vCPUs (AMD EPYC).", "Together these used 3.3 vCPU-hours."]}}